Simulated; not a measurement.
{"formula": "ZrNi5Zn7", "space_group": "Imm2", "property": "optical response and colour of a metal", "method": {"name": "r²SCAN", "program": "dft", "known_error": "In our tests on 21 metals, its reflectance near 633 nm missed the measured one by 4 percentage points in the median, but by 19 to 28 in copper, TiN and AuAl₂, and in an earlier test by 38 in VN."}, "notes": ["The spectrum is that of independent particles, without local fields or spin–orbit coupling. The free electrons' damping isn't calculated, but taken as 0.1 eV. The transitions between bands are smeared by 0.1 eV, and their lifetimes, which would smooth peaks and dips, are left out.", "A reflectance is a flat surface's at normal incidence, and the colour is that of its mirror reflection in daylight. They and ε are means over polarisations. The film is free-standing and has that mean ε, and the sunlight is AM1.5G. The sphere is far smaller than the wavelength, and a value for a range is a mean over photon energy.", "The lowest plasmon is taken as the first energy at which ε₁ rises through zero with an ε₂ under 2, or under 5 if that zero is sharp. The strongest peak of energy loss can lie far higher. Over 8 eV ε₁ often grazes zero, so the plasmon can be many eV wide, and another zero could have counted. Its energy hasn't been tested against measurement."], "structure": {"cell": {"a": 4.911, "b": 8.338, "c": 8.294}, "sites": [["Zr", "2a", 0, 0, 0], ["Ni", "2b", 0, 0.5, 0.3216], ["Ni", "8e", 0.2471, 0.246, 0.7933], ["Zn", "2a", 0, 0, 0.3561], ["Zn", "2a", 0, 0, 0.6732], ["Zn", "2b", 0, 0.5, 0.7632], ["Zn", "4d", 0, 0.2905, 0.5398], ["Zn", "4d", 0, 0.3435, 0.0493]], "relaxed_in": "r²SCAN", "starting_structure": "a calculated one from the Alexandria database"}, "values": {"unscreened_plasma_energy_of_free_electrons_eV": 3.54, "least_unscreened_plasma_energy_over_polarisations_eV": 2.73, "polarisation_of_plasmon_and_onset": "along c", "lowest_plasmon_eV": 13.63, "interband_onset_eV": null, "reflectance_percent": {"450 nm": 54, "550 nm": 59, "633 nm": 61, "650 nm": 62}, "permittivity_at_633_nm": {"ε1": -5.9, "ε2": 20}, "interband_ε2": {"0.5 eV": 88, "0.75 eV": 64, "1 eV": 55, "1.25 eV": 32, "1.5 eV": 25, "2 eV": 20, "3 eV": 13, "5 eV": 6.8}, "plasmonic_quality_−ε1/ε2_at_633_nm": 0.29, "colour_CIELAB": {"L*": 81, "a*": 1, "b*": 4, "C*": 4}, "sunlight_absorbed_by_an_opaque_piece_percent": 35, "daylight_through_a_10_nm_film_percent": 24, "width_of_hyperbolic_range_eV": 0.0, "absorption_of_a_small_sphere_in_water_um2_per_um3": {"400 to 700 nm": 17, "700 to 1350 nm": 4.2}, "mean_interband_ε2_from_800_to_2500_nm": 49}, "ground_state": {"method": "r²SCAN", "program": "dft", "energy_above_hull_meV_per_atom": 32, "magnetic_order": "none"}, "notes_on_the_results": {"notes": ["The free electrons' plasma energy is 3.54 eV (2.7 along a, 3.3 along b and 4.4 along c). The plasmon is given for light polarised along c, where the crystal conducts best. With the transitions between bands, the lowest plasmon lies at 13.63 eV, where that polarisation's ε₁ rises through zero and ε₂, with the free electrons' part, is 1.1.", "For light polarised along c, the ε₂ of the transitions between bands is already over 1 at 0.3 eV, the lowest energy that is looked at, so no onset is given. A clear window, in which it stays under 1 just above the plasmon, is looked for only where the plasmon lies under 5 eV.", "At 633 nm, depending on the polarisation, it reflects 59% along a, 62% along b and 62% along c, a contrast of 4 points by the unrounded values.", "The absorption of a small sphere of it in water has no strong, clear peak between 0.5 and 5 eV, but rises to 77 μm² per μm³ by 5 eV. The sphere's plasmon needs ε₁ near −3.5 and a small ε₂.", "From 0.56 eV to 0.99 eV, ε₁ is negative for one polarisation and positive for another. But to count as hyperbolic it has to be larger in size than ε₂ in both, and no such range is 0.05 eV wide. Within that stretch it comes nearest at 0.68 eV, where ε is 12 + 54i along a, −24 + 87i along b and −59 + 69i along c."]}, "run_times": {"this_property": ["r²SCAN single point with independent-particle optics (13 atoms, 360 k-points, 179 bands, k·p interpolation between the k-points): 2.2 min on 4 vCPUs (AMD EPYC)."]}}